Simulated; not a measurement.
{"formula": "V6Fe5Co", "space_group": "Immm", "property": "magnetic ground state among collinear orders", "method": {"name": "r²SCAN", "program": "dft", "known_error": "On metals of V to Ni other than oxides and halides in our tests, it told rightly whether a magnet has a net moment or is an antiferromagnet in 82 of 96, made strong magnets' net moments 14% too large on average, and gave moments to 13 of 22 that have no magnetic order. Its competing phases and elements may have used any of our builds. Put on one zero, their energies agreed within 0.13 meV per atom in nine of ten, but about one magnetic run in fifty ended in another state."}, "notes": ["The moments are spins alone, and a site's is that within a sphere whose radius is about 0.4 of its atom's shortest bond.", "A label such as V1 counts that element's sites, in the structure's order.", "The polarisation is averaged over about 0.1 eV.", "Moments that are too large can reverse the polarisation's sign, as they do in iron.", "r²SCAN puts the magnetic metals Cr, Fe and Co too low in energy beside many of their compounds, so one that has been made can seem unstable, most of all where that element is among its competing phases.", "In our tests r²SCAN made most magnetic metals' net moments too large, a few by over half. A weak moment can be several times too large, and even a large one may not be real."], "caution": "Some of these results are doubtful; see the notes after them.", "structure": {"cell": {"a": 4.126, "b": 5.832, "c": 12.403}, "sites": [["V", "4g", 0, 0.2493, 0], ["V", "8l", 0, 0.2495, 0.3331], ["Fe", "2b", 0, 0.5, 0.5], ["Fe", "4i", 0, 0, 0.1677], ["Fe", "4j", 0.5, 0, 0.3377], ["Co", "2c", 0.5, 0.5, 0]], "relaxed_in": "r²SCAN", "starting_structure": "a calculated one from the Alexandria database"}, "values": {"magnetic_order": "ferrimagnetic", "kind_of_order_is_decided_in_this_method": true, "net_moment_μB_per_formula_unit": 1.53, "magnetisation_T": 0.12, "site_moments_μB": {"V1": -1.08, "V2": -1.17, "Fe1": 2.24, "Fe2": 2.34, "Fe3": 2.29, "Co": -1.33}, "spin_polarisation_at_fermi_level_percent": 23, "list_of_orders": [{"order": "the ground state's order (spins opposed in all of the Fe3–V1 pairs at 2.51 Å, all of the Fe1–V1 pairs at 2.52 Å, all of the Fe2–V2 pairs at 2.52 Å and none of the Co–V2 pairs at 2.52 Å)", "energy_meV_per_magnetic_atom": -11.6}, {"order": "spins opposed in all of the Fe3–V1 pairs at 2.51 Å, all of the Fe1–V1 pairs at 2.52 Å, all of the Fe2–V2 pairs at 2.52 Å and all of the Co–V2 pairs at 2.52 Å (0.9 μB on V and 1.7 μB on Co)", "energy_meV_per_magnetic_atom": 0}, {"order": "spins opposed in half of the Fe3–V1 pairs at 2.51 Å, all of the Fe1–V1 pairs at 2.52 Å, all of the Fe2–V2 pairs at 2.52 Å and none of the Co–V2 pairs at 2.52 Å (0.9 μB on V)", "energy_meV_per_magnetic_atom": 21}]}, "ground_state": {"method": "r²SCAN", "program": "dft", "energy_above_hull_meV_per_atom": 84}, "notes_on_the_results": {"notes": ["By their coarse meshes of k-points, the list's energies can be several meV off.", "Spins are opposed in all of the Fe3–V1 pairs at 2.49 Å and in all of the Fe1–V1 pairs at 2.52 Å.", "This is the lowest state found from 68 collinear starts. The list's distances and energies, per V or Fe or Co atom, are from rougher runs with fewer k-points, on the structure relaxed from parallel spins. With the two compared states relaxed and with the full k-points, this state lies 11.6 meV per V or Fe or Co atom below the state that parallel spins led to. Some spins of a parallel start turned over by themselves, so there is no relaxed parallel state to compare with. The list leaves out further states, from +22 up."]}}